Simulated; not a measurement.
{"formula": "CrNi14Pt", "space_group": "P4/mmm", "property": "orbital make-up of the electronic states", "method": {"name": "r²SCAN, with Löwdin's projections of the states", "program": "our DFT code", "known_error": "In our tests on 61 crystals, our DFT code and VASP agreed within 0.05 eV on a centre and 1 point on a share nine times in ten, but another choice of orbitals often changes a share by 10 to 60% of itself, and typically moves a centre by 0.1 eV, or by 0.3 for an early metal's d and 0.7 for a metal's p."}, "notes": ["Our DFT code projects the states on free atoms' orbitals, made orthogonal by Löwdin's method, and our own script averages over energy, so counts and shares are approximate.", "A shell's centre is the mean energy of the middle 80% of its filled states, over all its element's atoms, and its marks are the means around their 10% and 90% points. Its count includes its share of the bonds, so a formally empty shell has one too.", "Energies are from the Fermi level, and states are counted down to −12 eV, or −17 for Cr 3d. A shell may have gaps between its marks, so its centre is a mean and needn't be a level. Weight in a distant band can pull a mark far out, and the centre too.", "Densities of states are of both spins, and are converged to about 5%, except beside narrow peaks and in dips. Those at the Fermi level are averaged over about 0.1 eV, so beside a steep edge they take in its tail.", "The rest of the states lies in shells that aren't named, such as most elements' outer s, or in no orbital, as between the atoms. Most metals' empty p shells aren't projected on, so their neighbours' counts and shares take in part of that weight.", "These states are calculated without spin–orbit coupling, which would split Pt 5d.", "The remaining notes are on the crystal's structure and ground state.", "r²SCAN puts the magnetic metals Cr, Fe and Co too low in energy beside many of their compounds, so one that has been made can seem unstable, most of all where that element is among its competing phases.", "r²SCAN can give a metal moments that are too large, or that the real one lacks, and can choose the wrong order."], "values": {"filled_shells": {"Cr 3d": {"electrons_per_atom": 5.2, "centre_eV": -1.77, "lower_mark_eV": -4.5, "upper_mark_eV": -0.2}, "Ni 3d": {"electrons_per_atom": 8.8, "centre_eV": -2.29, "lower_mark_eV": -4.3, "upper_mark_eV": -0.7}, "Pt 5d": {"electrons_per_atom": 9.0, "centre_eV": -4.27, "lower_mark_eV": -5.9, "upper_mark_eV": -1.1}}, "states_at_the_fermi_level_per_eV_per_atom": 1.19, "mean_states_per_eV_per_atom_in_ranges_from_the_fermi_level": {"−1.5 to 0 eV": 1.77, "−0.3 to 0 eV": 1.23, "0 to 0.3 eV": 1.15, "0 to 1.5 eV": 0.65}, "shares_at_the_fermi_level_percent": {"Ni 3d": 83, "Cr 3d": 7, "Pt 5d": 2, "the rest": 7}, "states_at_the_fermi_level_per_eV_per_atom_of_its_element": {"Cr 3d": 1.4, "Ni 3d": 1.13, "Pt 5d": 0.47}}, "structure": {"cell": {"a": 5.002, "c": 7.078}, "sites": [["Cr", "1a", 0, 0, 0], ["Ni", "1b", 0, 0, 0.5], ["Ni", "1d", 0.5, 0.5, 0.5], ["Ni", "2e", 0, 0.5, 0.5], ["Ni", "2f", 0, 0.5, 0], ["Ni", "8r", 0.2488, 0.2488, 0.2592], ["Pt", "1c", 0.5, 0.5, 0]], "relaxed_in": "r²SCAN", "starting_structure": "a calculated one from the Alexandria database"}, "ground_state": {"method": "r²SCAN", "program": "our DFT code", "energy_above_hull_meV_per_atom": 64, "magnetic_order": "ferromagnetic"}, "notes_on_the_results": {"notes": ["Within 1.5 eV of the Fermi level the density of states, per eV and atom and averaged over about 0.1 eV, is highest (2.57) at −1.35 eV. Within 1.5 eV of the Fermi level it is lowest (0.30) at +1.25 eV."]}, "run_times": {"this_property": ["Our DFT code, r²SCAN single point with density of states (16 atoms, 245 k-points, 1,690-point k-mesh for the density of states, spin-polarised): 2.2 min on 16 vCPUs (Intel Xeon)."]}}